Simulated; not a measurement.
{"formula": "RbLiZrS3", "space_group": "P2_1/m", "property": "orbital make-up of the electronic states", "method": {"name": "r²SCAN, with Löwdin's projections of the states", "program": "our DFT code", "known_error": "In our tests on 61 crystals, our DFT code and VASP agreed within 0.05 eV on a centre and 1 point on a share nine times in ten, but another choice of orbitals often changes a share by 10 to 60% of itself, and typically moves a centre by 0.1 eV, or by 0.3 for an early metal's d and 0.7 for a metal's p."}, "notes": ["Our DFT code projects the states on free atoms' orbitals, made orthogonal by Löwdin's method, and our own script averages over energy, so counts and shares are approximate.", "A shell's centre is the mean energy of the middle 80% of its filled states, over all its element's atoms, and its marks are the means around their 10% and 90% points. Its count includes its share of the bonds, so a formally empty shell has one too.", "Energies are from the valence-band top, and states are counted down to −17 eV. A shell may have gaps between its marks, so its centre is a mean and needn't be a level. Weight in a distant band can pull a mark far out, and the centre too.", "The shares of the highest filled and the lowest empty state are means over any states that are degenerate with them. Those within 0.3 eV can differ, since a flatter band nearby can outweigh that state.", "The rest of the states lies in shells that aren't named, such as most elements' outer s, or in no orbital, as between the atoms. Most metals' empty p shells aren't projected on, so their neighbours' counts and shares take in part of that weight.", "These states are calculated without spin–orbit coupling, which would split Rb 4p.", "The remaining notes are on the crystal's structure and ground state.", "The gap in r²SCAN is typically 20 to 30% too narrow, by our tests."], "values": {"filled_shells": {"Rb 4p": {"electrons_per_atom": 6.0, "centre_eV": -10.16, "lower_mark_eV": -10.6, "upper_mark_eV": -10.0}, "Zr 4d": {"electrons_per_atom": 2.5, "centre_eV": null, "lower_mark_eV": null, "upper_mark_eV": -1.3}, "S 3p": {"electrons_per_atom": 4.9, "centre_eV": -1.69, "lower_mark_eV": -3.1, "upper_mark_eV": -0.4}}, "shares_within_0.3_eV_of_the_valence_band_top_percent": {"S 3p": 95, "Zr 4d": 2, "the rest": 3}, "shares_within_0.3_eV_of_the_conduction_band_bottom_percent": {"Zr 4d": 76, "S 3p": 13, "the rest": 10}, "shares_of_the_highest_filled_state_percent": {"S 3p": 98, "Zr 4d": 1, "the rest": 2}, "shares_of_the_lowest_empty_state_percent": {"Zr 4d": 76, "S 3p": 11, "the rest": 13}}, "structure": {"cell": {"a": 8.78, "b": 3.849, "c": 9.28, "beta": 110.45}, "sites": [["Rb", "2e", 0.2185, 0.25, 0.2573], ["Li", "2e", 0.076, 0.25, 0.6009], ["Zr", "2e", 0.6778, 0.25, 0.1565], ["S", "2e", 0.1376, 0.25, 0.8705], ["S", "2e", 0.5289, 0.25, 0.8523], ["S", "2e", 0.7889, 0.25, 0.441]], "relaxed_in": "r²SCAN", "starting_structure": "a calculated one from the Alexandria database"}, "ground_state": {"method": "r²SCAN", "program": "our DFT code", "energy_above_hull_meV_per_atom": 2, "magnetic_order": "none"}, "notes_on_the_results": {"notes": ["Part of Zr 4d lies far down, among the s bands, which pull its lower mark down to −9.3 eV, and can pull its centre too, which comes out at −2.88 eV, so neither is given as a value.", "The highest energy at which Rb 4p holds most of the states is −9.93 eV, and the next band begins 6.25 eV above that."]}, "run_times": {"this_property": ["Our DFT code, r²SCAN single point with density of states (12 atoms, 63 k-points, 735-point k-mesh for the density of states): 13 s on 16 vCPUs (AMD EPYC)."]}}